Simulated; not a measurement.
{"formula": "Mn3Sn", "space_group": "Fm-3m", "property": "optical response and colour of a metal", "method": {"name": "r²SCAN", "program": "dft", "known_error": "In our tests on 21 metals, its reflectance near 633 nm missed the measured one by 4 percentage points in the median, but by 19 to 28 in copper, TiN and AuAl₂, and in an earlier test by 38 in VN."}, "notes": ["The spectrum is that of independent particles, without local fields or spin–orbit coupling. The free electrons' damping isn't calculated, but taken as 0.1 eV. The transitions between bands are smeared by 0.1 eV, and their lifetimes, which would smooth peaks and dips, are left out.", "A reflectance is a flat surface's at normal incidence, and the colour is that of its mirror reflection in daylight. They and ε are means over polarisations. The film is free-standing and has that mean ε, and the sunlight is AM1.5G. The sphere is far smaller than the wavelength, and a value for a range is a mean over photon energy. The dip is the lowest clear local minimum from 390 to 750 nm, and its place is only rough.", "These are the figures of the magnetic order that is given, and can change much with that order. The plasma energy and colour can be far off if the moments are false.", "The lowest plasmon is taken as the first energy at which ε₁ rises through zero with an ε₂ under 2, or under 5 if that zero is sharp. The strongest peak of energy loss can lie far higher. Over 8 eV ε₁ often grazes zero, so the plasmon can be many eV wide, and another zero could have counted. Its energy hasn't been tested against measurement.", "The remaining notes are on the crystal's structure and ground state.", "r²SCAN can give a metal moments that are too large, or that the real one lacks, and can choose the wrong order.", "r²SCAN's large moments on Mn made several metals' volumes over 5% too large in our tests."], "values": {"unscreened_plasma_energy_of_free_electrons_eV": 3.21, "lowest_plasmon_eV": 14.3, "interband_onset_eV": null, "reflectance_percent": {"450 nm": 42, "550 nm": 44, "633 nm": 43, "650 nm": 45}, "permittivity_at_633_nm": {"ε1": 2.9, "ε2": 13}, "dip_in_reflectance": {"wavelength_nm": 410, "reflectance_percent": 40}, "interband_ε2": {"0.5 eV": 29, "0.75 eV": 30, "1 eV": 25, "1.25 eV": 21, "1.5 eV": 29, "2 eV": 13, "3 eV": 12, "5 eV": 11}, "colour_CIELAB": {"L*": 72, "a*": -1, "b*": 2, "C*": 2}, "sunlight_absorbed_by_an_opaque_piece_percent": 50, "daylight_through_a_10_nm_film_percent": 32, "absorption_of_a_small_sphere_in_water_um2_per_um3": {"400 to 700 nm": 15, "700 to 1350 nm": 5.5}, "mean_interband_ε2_from_800_to_2500_nm": 26}, "structure": {"cell": {"a": 6.394}, "sites": [["Mn", "4a", 0, 0, 0], ["Mn", "8c", 0.25, 0.25, 0.25], ["Sn", "4b", 0.5, 0.5, 0.5]], "relaxed_in": "r²SCAN", "starting_structure": "a calculated one from the Alexandria database"}, "ground_state": {"method": "r²SCAN", "program": "dft", "energy_above_hull_meV_per_atom": 39, "magnetic_order": "ferrimagnetic"}, "notes_on_the_results": {"notes": ["The mean ε₁ first rises through zero at 0.58 eV, but with an ε₂ of 33 that is too damped to count as a plasmon. The lowest zero that is sharp, or has little loss, is the plasmon at 14.30 eV.", "Up to 8 eV, the mean ε₂ of the transitions between bands has a local peak of 29 at 1.5 eV. It is already over 1 at 0.3 eV, the lowest energy that is looked at, so no onset is given. A clear window, in which it stays under 1 just above the plasmon, is looked for only where the plasmon lies under 5 eV.", "The absorption of a small sphere of it in water has no strong, clear peak between 0.5 and 5 eV, but rises to 46 μm² per μm³ by 5 eV. The sphere's plasmon needs ε₁ near −3.5 and a small ε₂.", "The remaining notes are on the crystal's structure and ground state.", "The crystal lies 39 meV per atom above another structure of this formula, one built by analogy with a form of Ni₃Sn, in space group Pm-3m.", "Another structure of this formula, a measured one (COD 1522909) in space group P6_3/mmc, lies 22 meV per atom below the crystal."]}, "run_times": {"this_property": ["r²SCAN single point with independent-particle optics (4 atoms, 15×15×15 k-mesh, 36 empty bands, spin-polarised): 6.0 min on 4 vCPUs (AMD EPYC)."]}}